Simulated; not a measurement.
{"material": "SrAu2Ga2", "space_group": "P4/nmm (129)", "method": "Plane-wave PAW DFT in our DFT code, on a perfect, fully ordered crystal, which may really be disordered, or stable only at another pressure or temperature. The main method, r²SCAN, relaxed it at 0 K within its space group, and searched its primitive cell for a lower electronic or magnetic state. Its Fermi surface is in r²SCAN, PBEsol, LAK (the meta-GGA of Lebeda, Aschebrock and Kümmel), HSE06 and r²SCAN with spin–orbit coupling, all from that structure and any moments, with no further search. Spin–orbit coupling is left out unless it's named. The interpolated bands were cut into sheets at a row of energies, for a thermal mean at 295 K, and Chambers's formula was summed over the electrons' semiclassical orbits on them, without magnetic breakdown. Except in any section on phonons, the scattering isn't calculated. Every state is assumed to have either the same mean free path λ or the same relaxation time, whose size then cancels from the weak-field Hall coefficient. In r²SCAN, PBEsol and HSE06 the sheets are the program's coarser ones, since the run with the usual ones failed. The Hall tensors for assumed scattering in r²SCAN, PBEsol and HSE06, at 295 K, and any bands' parts of them, come instead from further runs, in which our own code summed the weak-field limit of Chambers's formula over the sheets' triangles, with no orbits. Those sheets were cut at the usual accuracy.", "definitions": "The Hall tensor R is that of E = (R B) × J, and is negative for electrons. Its mean is a third of its trace. The Hall density is 1/|eR|, from that mean, and counts the carriers only for a single round pocket. ρλ is the resistivity times an equal path, and its mean is that of the mean conductivity. The Hall mobility is the size of the mean R over the mean resistivity, so in an anisotropic metal it mixes directions. It's left out where the anisotropy is extreme, or puts it above the mobility for every choice of axes. The ballistic conductance is per area of the named plane. x lies along a, y in the plane of a and b, and z at right angles to both.", "tests": "Our tests, as shares of a Hall tensor's largest component (or of 0.5e-10 m³/C, if that is more), for assumed scattering: in the main method, finer meshes and sheets moved about 4,000 metals' tensors at 0 K by a median 0.3%, about one in 100 by over 10%, and the worst by 56%. Our own sum over the triangles stands in for the orbits where the usual sheets failed, where ρλ differs over tenfold between directions, or where the tensors at 0 and 295 K lie very far apart. In PBEsol, VASP with BoltzTraP2 repeated 131 cells of up to 8 atoms within a median 2.5% for equal paths and 5% for equal times, though a tenth were over about 20% off, and the worst 73%. The finer settings moved the mean transverse magnetoresistance at 100 T nm by a median 0.3% of itself and up to 20%, where it's over 0.001%. HSE06's k-mesh is twice as coarse as the others', and neither it nor the phonons' meshes were tested.", "lab_check": "Our Hall coefficients missed their lab check, which was fixed beforehand for equal paths. In 15 nonmagnetic compounds at room temperature, two of them silicides and none an aluminide, the main method's differed from the measured ones by a median 59%, with one sign wrong, and 5 of 14 elements' signs were wrong too. For equal times the compounds' differed by 57%, with no sign wrong. With the phonons' own scattering they differed by 39%, with no sign wrong, in the 14 that gave a value. Most of the measurements are of films or were read off figures, and three doubtful ones were left out. Other studies of three of our worst misses, which we looked for only afterwards, differ from those used by up to tenfold and lie nearer to ours, so these figures may overstate our errors up to twofold.", "series": ["Crystals in P4/nmm with 2+2 Au, 2 Sr and 2+2 X in the primitive cell: Hall coefficients"], "doubts": ["Some of these results are doubtful; see the notes after them."], "with_the_phonons'_scattering": "Its phonons weren't calculated, so its stability is unchecked too.", "Hall_coefficient_at_295_K_for_assumed_scattering_1e-10_m3_C": {"r²SCAN": {"equal_mean_free_paths": {"field along a": 0.579, "field along c": 0.121, "mean": 0.427}, "equal_relaxation_times": {"field along a": -0.133, "field along c": -0.986, "mean": -0.418}}, "PBEsol": {"equal_mean_free_paths": {"field along a": 0.469, "field along c": 0.141, "mean": 0.36}, "equal_relaxation_times": {"field along a": -0.336, "field along c": -1.11, "mean": -0.595}}, "LAK": {"equal_mean_free_paths": {"field along a": 0.687, "field along c": 0.67, "mean": 0.682}, "equal_relaxation_times": {"field along a": -0.142, "field along c": -0.386, "mean": -0.224}}, "HSE06": {"equal_mean_free_paths": {"field along a": 0.424, "field along c": 0.196, "mean": 0.348}, "equal_relaxation_times": {"field along a": 0.126, "field along c": -0.791, "mean": -0.18}}, "r²SCAN with spin–orbit coupling": {"equal_mean_free_paths": {"field along a": 1.49, "field along c": -0.521, "mean": 0.822}, "equal_relaxation_times": {"field along a": 0.293, "field along c": -1.22, "mean": -0.211}}}, "its_mean_for_equal_paths": {"sign": "All 5 methods with a value have it positive, though they share that assumption.", "range_across_methods_1e-10_m3_C": 0.474, "as_percent_of_their_mean_size": 90.0, "equal_times_give_the_opposite_sign_in": ["r²SCAN", "PBEsol", "LAK", "HSE06", "r²SCAN with spin–orbit coupling"]}, "by_band_in_r²SCAN_for_equal_paths": {"about": "The bands near the Fermi level, upwards in energy, but for those with next to no part. Two that a screw axis sticks together on a face of the zone count as one.", "bands": [{"percent_of_the_conductivity": 0.1, "part_of_the_mean_Hall_coefficient_1e-10_m3_C": 0.072}, {"percent_of_the_conductivity": 53.9, "part_of_the_mean_Hall_coefficient_1e-10_m3_C": 1.46}, {"percent_of_the_conductivity": 28.0, "part_of_the_mean_Hall_coefficient_1e-10_m3_C": -0.591}, {"percent_of_the_conductivity": 18.1, "part_of_the_mean_Hall_coefficient_1e-10_m3_C": -0.51}]}, "magnetoresistance": {"about": "The rise of the resistivity in a field, in % and to no finer than 0.001, for equal paths. It depends only on the field times the path. A mean is over fields and currents along x, y and z. These values have no lab check.", "transverse_mean": {"r²SCAN": {"100 T nm": 2.6, "1000 T nm": 77.0}, "PBEsol": {"100 T nm": 2.9, "1000 T nm": 83.0}, "LAK": {"100 T nm": 2.4, "1000 T nm": 71.0}, "HSE06": {"100 T nm": 2.7, "1000 T nm": 75.0}, "r²SCAN with spin–orbit coupling": {"100 T nm": 2.3, "1000 T nm": 75.0}}, "longitudinal_mean": {"r²SCAN": {"100 T nm": 1.0, "1000 T nm": 15.0}, "PBEsol": {"100 T nm": 1.1, "1000 T nm": 16.0}, "LAK": {"100 T nm": 0.95, "1000 T nm": 14.0}, "HSE06": {"100 T nm": 1.2, "1000 T nm": 16.0}, "r²SCAN with spin–orbit coupling": {"100 T nm": 0.79, "1000 T nm": 12.0}}, "in_r²SCAN_at_100_T_nm": {"field along x": {"current along x": 0.56, "current along y": 0.74, "current along z": 5.7}, "field along y": {"current along x": 0.74, "current along y": 0.56, "current along z": 5.7}, "field along z": {"current along x": 1.5, "current along y": 1.5, "current along z": 1.9}}}, "Fermi_surface": {"r²SCAN": {"rho_lambda_1e-16_ohm_m2": {"along a": 10.7, "along c": 31.3, "mean": 13.7}, "mean_speed_1e5_m_s": 7.63, "ballistic_conductance_1e15_S_m2": {"(001)": 0.304, "(100)": 0.65, "(110)": 0.611, "(101)": 0.622, "(111)": 0.597}}, "PBEsol": {"rho_lambda_1e-16_ohm_m2": {"along a": 10.6, "along c": 30.5, "mean": 13.6}, "mean_speed_1e5_m_s": 7.23, "ballistic_conductance_1e15_S_m2": {"(001)": 0.31, "(100)": 0.655, "(110)": 0.616, "(101)": 0.627, "(111)": 0.602}}, "LAK": {"rho_lambda_1e-16_ohm_m2": {"along a": 10.9, "along c": 32.5, "mean": 14.0}, "mean_speed_1e5_m_s": 7.73, "ballistic_conductance_1e15_S_m2": {"(001)": 0.295, "(100)": 0.636, "(110)": 0.597, "(101)": 0.608, "(111)": 0.584}}, "HSE06": {"rho_lambda_1e-16_ohm_m2": {"along a": 10.8, "along c": 28.1, "mean": 13.6}, "mean_speed_1e5_m_s": 8.56, "ballistic_conductance_1e15_S_m2": {"(001)": 0.325, "(100)": 0.648, "(110)": 0.61, "(101)": 0.624, "(111)": 0.598}}, "r²SCAN with spin–orbit coupling": {"rho_lambda_1e-16_ohm_m2": {"along a": 11.2, "along c": 38.8, "mean": 14.7}, "mean_speed_1e5_m_s": 7.02, "ballistic_conductance_1e15_S_m2": {"(001)": 0.251, "(100)": 0.604, "(110)": 0.583, "(101)": 0.576, "(111)": 0.57}}}, "at_0_K": {"Hall_coefficient_1e-10_m3_C": {"r²SCAN": {"equal_mean_free_paths": {"field along a": 0.756, "field along c": 0.152, "mean": 0.555}, "equal_relaxation_times": {"field along a": -0.072, "field along c": -0.998, "mean": -0.381}}}, "largest_change_of_a_component_with_finer_meshes_and_sheets_in_r²SCAN": {"equal_mean_free_paths": {"1e-10_m3_C": 0.001, "percent_of_the_largest_component": 0.2}, "equal_relaxation_times": {"1e-10_m3_C": 0.005, "percent_of_the_largest_component": 0.5}}}, "copper_calculated_likewise": {"Hall_coefficient_at_295_K_1e-10_m3_C": {"with_the_phonons'_scattering": {"r²SCAN": -0.399, "PBEsol": -0.389, "RPBE": -0.477}, "equal_mean_free_paths": {"r²SCAN": -0.357, "PBEsol": -0.358, "LAK": -0.35, "HSE06": -0.375}, "equal_relaxation_times": {"r²SCAN": -0.452, "PBEsol": -0.453, "LAK": -0.444, "HSE06": -0.472}}, "transverse_magnetoresistance_at_100_T_nm_percent": {"r²SCAN": 0.027, "PBEsol": 0.027, "LAK": 0.027, "HSE06": 0.028}}, "structure_in_r²SCAN": {"conventional_cell": {"lengths_A": [4.5025, 4.5025, 10.5346], "angles_deg": [90.0, 90.0, 90.0]}, "primitive_vectors_A": [[4.5025, 0.0, 0.0], [0.0, 4.5025, 0.0], [0.0, 0.0, 10.5346]], "fractional_sites": [["Sr", 0.5, 0.0, 0.2504], ["Sr", 0.0, 0.5, 0.7496], ["Au", 0.0, 0.0, 0.0], ["Au", 0.5, 0.5, 0.0], ["Au", 0.5, 0.0, 0.6291], ["Au", 0.0, 0.5, 0.3709], ["Ga", 0.0, 0.0, 0.5], ["Ga", 0.5, 0.5, 0.5], ["Ga", 0.5, 0.0, 0.874], ["Ga", 0.0, 0.5, 0.126]]}, "notes_on_the_results": {"doubts": ["In HSE06 the program warned of a possible lower state, with a gap or unpaired spins, though true metals can get that warning too. None was searched for.", "The mean Hall coefficient's sign depends on the scattering: r²SCAN's for equal paths is the opposite of that for equal times, and so may be wrong.", "In r²SCAN its bands' parts of the mean Hall coefficient for equal paths nearly cancel, so unequal scattering could change even its sign.", "In r²SCAN its ρλ differs 2.9-fold between directions, so a polycrystal's Hall coefficient can lie far from this mean."]}, "run_times": ["r²SCAN relaxation of the crystal, with a search for lower electronic states, in our DFT code (10 atoms): 94 s on 32 vCPUs (AMD EPYC).", "r²SCAN Fermi sheets at 295 K, with their orbits in a magnetic field, in our DFT code, in which at least one calculation stopped for want of memory: 51 s on 16 vCPUs (AMD EPYC 9755).", "r²SCAN Fermi sheets at 295 K, with their orbits in a magnetic field, in our DFT code (10 atoms): 39 s on 16 vCPUs (Intel Xeon).", "r²SCAN Fermi sheets at 0 K, with their orbits in a magnetic field, in our DFT code, 2 runs (10 atoms): 28 to 49 s each on 16 vCPUs (AMD EPYC, Intel Xeon).", "PBEsol Fermi sheets at 295 K, with their orbits in a magnetic field, in our DFT code, in which at least one calculation stopped for want of memory: 47 s on 16 vCPUs (AMD EPYC 9755).", "PBEsol Fermi sheets at 295 K, with their orbits in a magnetic field, in our DFT code (10 atoms): 59 s on 16 vCPUs (AMD EPYC 9755).", "LAK Fermi sheets at 295 K, with their orbits in a magnetic field, in our DFT code (10 atoms): 340 s on 16 vCPUs (Intel Xeon).", "HSE06 Fermi sheets at 295 K, with their orbits in a magnetic field, in our DFT code, in which at least one calculation stopped for want of memory: 79 s on 16 vCPUs (AMD EPYC).", "HSE06 Fermi sheets at 295 K, with their orbits in a magnetic field, in our DFT code (10 atoms): 66 s on 16 vCPUs (AMD EPYC 9755).", "r²SCAN with spin–orbit coupling Fermi sheets at 295 K, with their orbits in a magnetic field, in our DFT code (10 atoms): 296 s on 16 vCPUs (AMD EPYC 9755).", "r²SCAN Fermi sheets at 295 K, for the sum over their triangles, in our DFT code (10 atoms): 276 s on 16 vCPUs (Intel Xeon).", "PBEsol Fermi sheets at 295 K, for the sum over their triangles, in our DFT code, 2 runs (10 atoms): 47 to 132 s each on 16 vCPUs (AMD EPYC).", "HSE06 Fermi sheets at 295 K, for the sum over their triangles, in our DFT code, 2 runs (10 atoms): 111 to 603 s each on 16 vCPUs (AMD EPYC)."]}